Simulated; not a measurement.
{"formula": "Zr4CN", "space_group": "Imma", "property": "surface energy and work function", "of": {"face": "(0 1 1)", "termination": "half a plane of N, with 4 Zr at 1.38 Å beneath it as cut"}, "method": {"name": "r²SCAN on a slab", "program": "dft", "known_error": "In our r²SCAN tests on four faces of Fe and Ni, work functions were 0.25 to 1.0 eV too low, and Fe's mean surface energy matched measurement; other magnets' are untested."}, "notes": ["The slab was started in the crystal's magnetic order, and no other was tried at the face.", "The surface stress is rough: in our test on one face of a metal, it went from 0.8 to 1.9 N/m with the mesh and the thickness.", "The cut leaves half of one plane on each side, and a face that ends in a whole plane can have very different values.", "The cut breaks 31.9 Zr–Zr (3.28 to 3.43 Å) and 8.0 Zr–N (2.27 to 2.28 Å) bonds per nm², for the two new faces together.", "The slab is bare and stoichiometric. A learned potential (PET-OMat) chose its cut and starting positions, from which r²SCAN relaxed it. A reconstruction may have been missed, and no other thickness was tried."], "caution": "The crystal's structure or ground state is in some doubt; see the notes after the results.", "values": {"surface_energy_J_per_m2": 1.88, "work_function_eV": 3.97, "tensile_surface_stress_averaged_over_directions_N_per_m": 0.3, "outer_atoms_move_out_from_slab_middle_A": {"N": -0.3}}, "structure": {"cell": {"a": 6.603, "b": 6.585, "c": 9.294}, "sites": [["Zr", "8h", 0, 0.0087, 0.2447], ["Zr", "8i", 0.2367, 0.25, 0.0049], ["C", "4c", 0.25, 0.25, 0.25], ["N", "4a", 0, 0, 0]], "relaxed_in": "r²SCAN", "starting_structure": "a calculated one from the Alexandria database", "slab": {"atoms": 48, "thickness_A": 10.7, "surface_cell": {"a": 6.58, "b": 11.43, "gamma": 90.2}}}, "ground_state": {"method": "r²SCAN", "program": "dft", "energy_above_hull_meV_per_atom": 42, "magnetic_order": "ferromagnetic", "kind_of_order_is_decided_in_this_method": false}, "notes_on_the_results": {"notes": ["Another cut of this face gives 1.88 J/m², as the mean of its two sides.", "The remaining notes are on the crystal's structure and ground state.", "Another structure of this formula, one from Alexandria in space group I4_1md, lies 8 meV per atom below the crystal.", "The magnetic order is undecided, since the lowest states are too close to rank with confidence. DFT often gives a metal weak moments that the real one lacks, so this one's may not be real."]}, "run_times": {"this_property": ["The learned potential PET-OMat, first guess at the structure, which DFT may not use (12 atoms): 9 s on 4 vCPUs (Intel Xeon).", "The learned potential PET-OMat, screening and relaxations of candidate slabs, 3 runs (at most 96 atoms): from 40 s (1 face) to 4.4 min (12 faces) on 16 vCPUs (AMD EPYC), summing to 5.8 min.", "r²SCAN relaxation in a fixed cell, 5 runs (spin-polarised, cell with vacuum): from 67 s (24 atoms, 36 k-points, 5 steps) to 5.7 min (48 atoms, 24 k-points, 7 steps) on 16 vCPUs, summing to 14 min.", "r²SCAN single point, 10 runs (spin-polarised): from 43 s (12 atoms, 1,053 k-points) to 7.8 min (48 atoms, 45 k-points, cell with vacuum) on 16 vCPUs, summing to 32 min.", "Together these used 14 vCPU-hours.", "These runs were for 5 cuts of its faces together."]}}